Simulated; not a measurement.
{"formula": "Ti3Fe2", "space_group": "P4/mmm", "property": "magnetic ground state among collinear orders", "method": {"name": "r²SCAN", "program": "dft", "known_error": "On metals of V to Ni other than oxides and halides in our tests, it told rightly whether a magnet has a net moment or is an antiferromagnet in 82 of 96, made strong magnets' net moments 14% too large on average, and gave moments to 13 of 22 that have no magnetic order. Its competing phases and elements may have used any of our builds. Put on one zero, their energies agreed within 0.13 meV per atom in nine of ten, but about one magnetic run in fifty ended in another state."}, "notes": ["r²SCAN puts the magnetic metals Cr, Fe and Co too low in energy beside many of their compounds, so one that has been made can seem unstable, most of all where that element is among its competing phases."], "values": {"magnetic_order": "none", "kind_of_order_is_decided_in_this_method": true, "net_moment_μB_per_formula_unit": 0.0}, "structure": {"cell": {"a": 2.947, "c": 15.582}, "sites": [["Ti", "1a", 0, 0, 0], ["Ti", "1d", 0.5, 0.5, 0.5], ["Ti", "2g", 0, 0, 0.1885], ["Ti", "2g", 0, 0, 0.3766], ["Fe", "2h", 0.5, 0.5, 0.0941], ["Fe", "2h", 0.5, 0.5, 0.2825]], "relaxed_in": "r²SCAN", "starting_structure": "a calculated one from the Alexandria database"}, "ground_state": {"method": "r²SCAN", "program": "dft", "energy_above_hull_meV_per_atom": 26}, "notes_on_the_results": {"notes": ["No lower state came from starting with parallel or opposed spins."]}}